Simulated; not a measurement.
{"formula": "NiCo2O4", "space_group": "Imma", "property": "effective masses", "method": {"name": "r²SCAN+U without spin–orbit coupling or phonons, as the bare bands' conductivity masses, averaged over each edge's carriers at 300 K", "program": "The DFT code and BoltzTraP2 26.3.1"}, "notes": ["A carrier's mass is the harmonic mean over directions.", "The distance to the next band is the least at one k-point, among the states within 0.1 eV of the edge.", "The masses are averaged over magnetic domains.", "The moments are held in their order, which a real crystal may have lost at 300 K. Another order, even of nearly the same energy, can halve or double a heavy mass.", "These masses can depend strongly on the U, and with the same U two codes differed by a quarter in one of our tests. Real carriers in such a crystal may hop as small polarons, which are left out.", "The remaining notes are on the crystal's structure and ground state.", "In our tests on oxides of divalent Mn or Ni, the gap in r²SCAN with a U was mostly too narrow, by up to 1.8 eV.", "r²SCAN+U can choose the wrong magnetic order, or give one to a crystal that really has none.", "With a U, an order of the d orbitals can distort a crystal far more than it really does."], "caution": "Some of these results are doubtful; see the notes after them.", "values": {"electron_mass_mₑ": 2.5, "electron_masses_by_direction_mₑ": {"along a": 2.4, "along b": 2.5, "along c": 2.6}, "electron_density_of_states_mass_mₑ": 3.9, "effective_density_of_conduction_states_at_300_K_per_cm3": 1.9e+20, "distance_to_the_next_conduction_band_of_its_spin_eV": 0.01, "hole_mass_mₑ": 6.1, "hole_masses_by_direction_mₑ": {"along c": 4.9, "along a": 6.3, "along b": 7.7}, "hole_density_of_states_mass_mₑ": 8.6, "effective_density_of_valence_states_at_300_K_per_cm3": 6.4e+20, "distance_to_the_next_valence_band_of_its_spin_eV": 0.01}, "structure": {"cell": {"a": 5.683, "b": 5.911, "c": 7.804}, "sites": [["Ni", "4e", 0, 0.25, 0.6383], ["Co", "4a", 0, 0, 0], ["Co", "4c", 0.25, 0.25, 0.25], ["O", "8h", 0, 0.0377, 0.2427], ["O", "8i", 0.2207, 0.25, 0.0058]], "relaxed_in": "r²SCAN+U (U = 2.4 eV on Ni and 2.3 eV on Co)", "starting_structure": "a calculated one from the Materials Project"}, "ground_state": {"method": "r²SCAN+U", "program": "dft", "energy_above_hull_meV_per_atom": 20, "magnetic_order": "antiferromagnetic"}, "notes_on_the_results": {"notes": ["The magnetic cell is twice as large as the crystal's primitive cell. That folds the bands, so the next band can be the same one, brought from another wavevector.", "The remaining notes are on the crystal's structure and ground state.", "The crystal's relaxation began in space group C2/c with 14 atoms in the primitive cell, and ended within 0.03 Å of the higher symmetry of space group Imma."], "on_the_method": {"known_error": "We have no test on magnets or on bands as narrow as its holes', whose masses depend strongly on the functional and the U, and whose real carriers often hop as small polarons."}}, "run_times": {"this_property": ["r²SCAN+U single point with band energies, 8 runs (28 atoms, 192 k-points, spin-polarised): from 29 s (bands at 1 k-point) to 1.7 min (bands at 260 k-points) on 16 vCPUs, summing to 9.1 min.", "BoltzTraP2, band interpolation and Boltzmann transport (28 atoms, 24 bands, 591 irreducible k-points): 13 s on 4 vCPUs (AMD EPYC).", "Together these used 2.4 vCPU-hours."]}}